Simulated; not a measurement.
{"material": "amorphous SiO₂/largely crystalline HfO₂ with an oxide layer of 75% Gd and 25% Mg", "family": "dipole layers between amorphous silica and largely crystalline hafnia", "design": {"dopant": "Gd", "codopant": "Mg", "share": 25}, "added_cations_1e14_per_cm2": {"Gd": 5.44, "Mg": 1.81}, "method": "Learned potentials made this structure. NEP89 quenched the two films, and PET-MAD relaxed them, and then, with every mass set to 25 u, melted the middle of the stack at 5000 K, held it at 3200 K for 4.5 ps, cooled it to 1400 K in 9 ps and then to 100 K, and relaxed it. r²SCAN in VASP at 420 eV (PAW, Γ point, dipole correction) then relaxed it for up to 12 steps, towards 0.12 eV/Å. Atoms tagged 0 stayed where the potentials put them, and those tagged 2 moved as one body. A threshold shift is the vacuum step of a blank, which is the same stack with a layer of HfO₂, less this stack's. The learned potential is poor for open 4f shells, so it melted Y in place of Gd, and only the DFT relaxation tells the two apart. There Gd is trivalent, with its 4f electrons held in the core, so their levels are left out of the gap. Our DFT code has no PAW file of Eu, Gd or Yb with 4f in the core, so VASP calculated these cells. The undoped ones are our DFT code's.", "check_against_measurements": "This method missed its check: for six elements, differences between mean shifts were 0.32 V off, where 0.25 was allowed and predicting no change gives 0.44. That supports a large change's direction, and not its size. The other quantities are unchecked. Measured with Gd alone, in other stacks: about −0.35 V from a cap of unknown dose, though +0.11 V without the gate's silicon overlayer (Caraveo-Frescas et al., Applied Physics Letters, 2012).", "limits": "There is no silicon channel, gate metal or fixed charge, and the layer was put at the interface by hand. The potentials have no explicit long-range electrostatics. PET-MAD's energies favour large dipoles more than r²SCAN's do, so it probably exaggerates differences between layers. The slab's free faces can set its gap. The melt's height is fixed by an assumed volume for each oxide, which the added thickness mostly repeats.", "note": "This is one small glass. Its step scatters from glass to glass by 0.6 to 1.2 V, depending on the layer, so only the mean of many is a prediction. A state's shares are of its weight inside VASP's PAW spheres, and another division would give other shares.", "zero_of_the_shifts": "The blank only adds HfO₂ to HfO₂, which should shift nothing, yet its vacuum step lies 0.26 ± 0.05 V from that of the stack with no layer, for an unknown cause. So the zero of these shifts is unsure by about that much, and those from the blank were mostly more negative than the measured ones.", "threshold_shift_of_all_cells_V": {"mean": -0.456, "standard_error": 0.075, "cells": 126, "mean_from_the_stack_with_no_layer": -0.186}, "r2SCAN": {"vacuum_step_hafnia_less_silica_eV": -0.048, "slab_gap_eV": 4.241, "highest_filled_state_shares": {"Si": 0.0, "O": 0.9, "Hf": 0.05, "Gd": 0.05, "Mg": 0.0}, "lowest_empty_state_shares": {"Si": 0.32, "O": 0.47, "Hf": 0.04, "Gd": 0.17, "Mg": 0.0}, "threshold_shift_V": -1.492, "largest_force_left_eV_per_angstrom": 0.088, "dopants": {"Gd": {"effective_coordination_number": 5.42, "oxygen_bond_angstrom": 2.291, "share_of_its_oxygens_on_Si": 0.26, "share_of_its_oxygens_on_Hf": 0.65}, "Mg": {"effective_coordination_number": 3.75, "oxygen_bond_angstrom": 1.952, "share_of_its_oxygens_on_Si": 0.38, "share_of_its_oxygens_on_Hf": 0.62}}, "Si_O_Si_bridges": 45, "oxygens_on_one_Si": 6, "O_O_bonds": 0}, "structure_from_the_learned_potentials": {"cell_angstrom": [10.5, 10.5, 30.0], "elements": "Si O Si O O O O Si Si Si O Si Si O O O O O Si O O O Si Si O O Si O O Si Si O Si O O O O O Si O O Si O O O O O Si Si O O O O Si Si O O O O O O Si Si O O O O Si O Si O O O Hf Hf O Hf Hf O Hf Hf O O O O O O O O O Hf Hf Hf O O O O O O O Hf Hf Hf Hf O O O O Hf O O O Hf O O Hf O O O O O Hf O O O O O Hf O O O O Hf O Hf Hf Hf Hf O O O O O Hf Gd O O Gd O O O O Mg O Gd O O Mg O Gd Gd Gd O", "tags": "1111100100001101100111010101011000010011100001010010110000011100101110112221112112112111112221111212111212121111121222121121221211121111121112211111111111111111111", "positions_angstrom": [[6.407, 6.913, 10.064], [8.78, 1.287, 15.558], [2.074, 4.716, 12.134], [3.274, 1.06, 12.52], [7.194, 0.352, 10.134], [4.228, 0.771, 6.394], [3.615, 0.023, 8.749], [0.185, 5.183, 10.04], [8.544, 1.323, 6.51], [1.654, 8.799, 7.014], [7.317, 7.693, 6.491], [6.32, 3.353, 6.546], [6.64, 5.583, 12.924], [7.161, 3.127, 10.373], [10.498, 6.438, 8.935], [6.469, 5.928, 11.341], [9.272, 4.513, 10.44], [3.289, 8.769, 6.845], [4.272, 9.977, 7.364], [6.944, 8.33, 10.692], [0.477, 0.743, 12.616], [7.168, 6.906, 13.691], [1.027, 1.058, 6.225], [5.782, 2.954, 9.587], [3.034, 5.487, 8.411], [4.882, 1.926, 10.498], [7.544, 6.204, 7.134], [8.361, 8.478, 15.471], [8.376, 9.32, 8.374], [4.882, 1.255, 11.989], [8.313, 3.6, 11.352], [3.107, 3.1, 7.52], [0.102, 6.146, 7.356], [7.594, 2.522, 5.961], [7.888, 10.376, 6.094], [8.97, 2.232, 11.975], [9.104, 5.886, 6.827], [1.35, 9.315, 8.556], [1.823, 1.492, 11.879], [9.765, 0.22, 10.332], [3.313, 5.218, 11.199], [2.081, 4.222, 8.055], [1.308, 1.248, 7.831], [0.946, 4.78, 7.048], [2.177, 1.953, 5.447], [1.73, 3.094, 11.999], [8.712, 1.345, 8.154], [6.958, 9.804, 11.361], [7.343, 9.203, 7.094], [6.665, 4.953, 6.554], [5.528, 2.062, 13.191], [1.139, 9.95, 5.967], [5.532, 10.235, 11.97], [3.987, 5.539, 9.74], [8.544, 0.18, 9.278], [5.803, 9.532, 7.486], [6.145, 2.661, 8.024], [0.892, 7.412, 6.706], [7.179, 6.339, 8.713], [7.753, 4.344, 12.692], [1.169, 4.008, 9.409], [9.48, 0.697, 11.865], [2.012, 0.276, 8.942], [4.918, 3.121, 5.709], [2.241, 4.947, 13.738], [10.025, 1.533, 5.865], [1.812, 0.928, 10.384], [7.05, 7.502, 15.243], [5.031, 4.353, 9.526], [3.613, 2.255, 6.22], [4.805, 6.95, 9.711], [8.273, 10.173, 12.364], [2.08, 9.631, 22.704], [9.086, 7.959, 23.834], [0.347, 5.523, 22.226], [0.306, 6.225, 20.246], [9.1, 2.639, 21.611], [9.047, 2.486, 17.661], [9.096, 4.533, 22.731], [3.845, 5.67, 18.178], [5.606, 7.875, 20.093], [7.337, 6.714, 23.962], [5.515, 4.396, 18.443], [7.37, 1.093, 21.445], [5.585, 1.567, 23.408], [2.71, 10.377, 15.418], [7.367, 8.825, 20.56], [2.197, 9.723, 18.749], [7.376, 6.249, 20.188], [5.652, 9.758, 18.954], [3.828, 0.232, 23.241], [7.329, 0.231, 23.253], [5.584, 7.968, 23.828], [0.377, 8.867, 20.427], [3.833, 3.614, 21.19], [2.195, 4.488, 18.53], [2.073, 1.673, 19.675], [3.839, 9.154, 24.544], [9.059, 9.723, 18.96], [9.087, 1.563, 23.424], [0.37, 0.227, 19.451], [0.669, 4.268, 15.169], [3.895, 0.304, 19.497], [3.847, 5.526, 22.224], [3.813, 6.306, 20.243], [2.086, 1.567, 23.406], [5.582, 6.944, 18.356], [2.076, 7.06, 22.027], [7.265, 5.5, 18.132], [3.862, 1.07, 21.422], [9.156, 1.778, 19.605], [3.856, 8.919, 20.493], [2.094, 2.619, 21.595], [5.597, 4.54, 22.721], [0.628, 8.901, 16.136], [0.326, 0.229, 23.251], [5.578, 7.06, 22.022], [3.837, 6.712, 23.965], [3.979, 1.244, 17.661], [0.332, 9.149, 24.553], [4.07, 3.501, 16.323], [7.364, 0.21, 19.631], [7.326, 9.152, 24.553], [9.185, 6.944, 18.22], [2.096, 4.537, 22.723], [0.337, 6.708, 23.971], [7.349, 3.607, 21.204], [7.352, 5.524, 22.224], [0.351, 3.594, 21.182], [7.341, 1.167, 17.837], [9.505, 3.818, 14.502], [5.586, 9.632, 22.692], [5.62, 2.52, 17.58], [7.233, 6.243, 16.263], [0.297, 5.392, 18.287], [9.105, 7.826, 20.053], [5.583, 2.654, 21.602], [2.083, 7.963, 23.833], [8.976, 4.373, 18.646], [2.081, 7.058, 18.334], [0.299, 1.012, 21.405], [9.09, 7.056, 22.026], [9.08, 9.627, 22.707], [2.138, 7.896, 20.123], [7.465, 2.93, 14.635], [0.383, 5.959, 16.292], [1.695, 2.44, 15.26], [2.638, 8.513, 16.608], [5.848, 8.551, 15.5], [3.597, 6.402, 16.328], [0.828, 5.568, 11.488], [5.591, 1.826, 19.641], [9.776, 7.586, 16.406], [5.912, 1.519, 15.714], [2.153, 2.533, 17.6], [0.223, 3.6, 17.096], [7.388, 3.546, 16.821], [4.018, 5.074, 14.995], [5.532, 4.881, 13.822], [0.496, 0.407, 15.421], [3.854, 1.601, 14.917], [7.159, 10.262, 16.129], [0.271, 1.093, 17.563]]}, "structure_after_r2SCAN": {"cell_angstrom": [10.5, 10.5, 30.0], "elements": "Si O Si O O O O Si Si Si O Si Si O O O O O Si O O O Si Si O O Si O O Si Si O Si O O O O O Si O O Si O O O O O Si Si O O O O Si Si O O O O O O Si Si O O O O Si O Si O O O Hf Hf O Hf Hf O Hf Hf O O O O O O O O O Hf Hf Hf O O O O O O O Hf Hf Hf Hf O O O O Hf O O O Hf O O Hf O O O O O Hf O O O O O Hf O O O O Hf O Hf Hf Hf Hf O O O O O Hf Gd O O Gd O O O O Mg O Gd O O Mg O Gd Gd Gd O", "tags": "1111100100001101100111010101011000010011100001010010110000011100101110112221112112112111112221111212111212121111121222121121221211121111121112211111111111111111111", "positions_angstrom": [[6.416, 6.936, 10.048], [9.02, 1.294, 15.425], [2.133, 4.73, 12.089], [3.315, 1.074, 12.449], [7.198, 0.359, 10.128], [4.228, 0.771, 6.394], [3.615, 0.023, 8.749], [0.213, 5.185, 10.033], [8.544, 1.323, 6.51], [1.654, 8.799, 7.014], [7.317, 7.693, 6.491], [6.32, 3.353, 6.546], [6.747, 5.6, 12.854], [7.174, 3.125, 10.359], [10.498, 6.438, 8.935], [6.479, 5.92, 11.287], [9.308, 4.485, 10.369], [3.289, 8.769, 6.845], [4.272, 9.977, 7.364], [6.969, 8.339, 10.675], [0.519, 0.752, 12.587], [7.338, 6.924, 13.558], [1.027, 1.058, 6.225], [5.794, 2.982, 9.575], [3.034, 5.487, 8.411], [4.874, 1.937, 10.425], [7.544, 6.204, 7.134], [8.624, 8.464, 15.294], [8.376, 9.32, 8.374], [4.907, 1.259, 11.912], [8.36, 3.589, 11.298], [3.107, 3.1, 7.52], [0.102, 6.146, 7.356], [7.594, 2.522, 5.961], [7.888, 10.376, 6.094], [9.007, 2.224, 11.926], [9.104, 5.886, 6.827], [1.35, 9.315, 8.556], [1.857, 1.517, 11.857], [9.776, 0.198, 10.318], [3.359, 5.23, 11.151], [2.081, 4.222, 8.055], [1.308, 1.248, 7.831], [0.946, 4.78, 7.048], [2.177, 1.953, 5.447], [1.763, 3.12, 11.949], [8.712, 1.345, 8.154], [6.971, 9.805, 11.359], [7.343, 9.203, 7.094], [6.665, 4.953, 6.554], [5.617, 2.081, 13.061], [1.139, 9.95, 5.967], [5.525, 10.224, 11.923], [4.022, 5.566, 9.704], [8.544, 0.18, 9.278], [5.803, 9.532, 7.486], [6.145, 2.661, 8.024], [0.892, 7.412, 6.706], [7.179, 6.339, 8.713], [7.868, 4.386, 12.615], [1.187, 4.001, 9.405], [9.512, 0.688, 11.853], [2.012, 0.276, 8.942], [4.918, 3.121, 5.709], [2.385, 4.971, 13.669], [10.025, 1.533, 5.865], [1.808, 0.957, 10.36], [7.296, 7.499, 15.116], [5.076, 4.394, 9.469], [3.613, 2.255, 6.22], [4.818, 6.989, 9.676], [8.289, 10.178, 12.353], [2.373, 9.551, 22.511], [9.379, 7.879, 23.642], [0.64, 5.443, 22.033], [0.583, 6.173, 20.081], [9.392, 2.579, 21.455], [9.313, 2.484, 17.575], [9.388, 4.453, 22.539], [4.119, 5.614, 18.038], [5.905, 7.822, 19.926], [7.63, 6.634, 23.769], [5.793, 4.368, 18.334], [7.648, 1.036, 21.278], [5.877, 1.487, 23.216], [2.937, 10.355, 15.246], [7.658, 8.774, 20.398], [2.479, 9.689, 18.601], [7.655, 6.2, 20.01], [5.964, 9.721, 18.784], [4.12, 0.152, 23.048], [7.621, 0.151, 23.06], [5.876, 7.888, 23.635], [0.662, 8.813, 20.246], [4.124, 3.541, 21.023], [2.449, 4.468, 18.402], [2.371, 1.6, 19.533], [4.132, 9.074, 24.352], [9.339, 9.687, 18.801], [9.38, 1.483, 23.232], [0.656, 0.172, 19.297], [0.871, 4.243, 15.063], [4.19, 0.247, 19.332], [4.14, 5.446, 22.032], [4.1, 6.252, 20.069], [2.379, 1.487, 23.214], [5.862, 6.896, 18.195], [2.368, 6.98, 21.835], [7.539, 5.467, 17.984], [4.159, 0.995, 21.25], [9.443, 1.734, 19.475], [4.158, 8.864, 20.296], [2.389, 2.552, 21.437], [5.89, 4.46, 22.528], [0.875, 8.866, 16.015], [0.619, 0.149, 23.059], [5.87, 6.979, 21.829], [4.129, 6.632, 23.772], [4.278, 1.179, 17.49], [0.625, 9.069, 24.36], [4.3, 3.515, 16.283], [7.661, 0.157, 19.484], [7.619, 9.072, 24.36], [9.462, 6.914, 18.071], [2.389, 4.457, 22.53], [0.63, 6.628, 23.778], [7.638, 3.538, 21.036], [7.645, 5.444, 22.031], [0.647, 3.521, 21.017], [7.618, 1.192, 17.736], [9.736, 3.843, 14.315], [5.878, 9.552, 22.5], [5.889, 2.506, 17.489], [7.531, 6.23, 16.113], [0.576, 5.382, 18.142], [9.394, 7.782, 19.897], [5.875, 2.588, 21.447], [2.376, 7.883, 23.64], [9.253, 4.351, 18.525], [2.332, 7.005, 18.199], [0.59, 0.94, 21.233], [9.382, 6.976, 21.834], [9.373, 9.547, 22.514], [2.427, 7.846, 19.969], [7.694, 2.955, 14.553], [0.64, 5.945, 16.151], [1.921, 2.447, 15.103], [2.915, 8.495, 16.478], [6.088, 8.533, 15.399], [3.86, 6.383, 16.22], [0.871, 5.583, 11.465], [5.846, 1.778, 19.488], [10.023, 7.561, 16.259], [6.181, 1.541, 15.602], [2.416, 2.505, 17.479], [0.464, 3.59, 16.966], [7.646, 3.555, 16.741], [4.164, 5.044, 14.911], [5.661, 4.896, 13.761], [0.71, 0.374, 15.276], [4.086, 1.595, 14.843], [7.408, 10.256, 16.043], [0.508, 1.078, 17.436]]}, "run_times": ["melt and quench of 2 cells with the learned potential PET-MAD, 64 runs (163 atoms): 2,871 to 4,697 s each on 4 vCPUs (AMD EPYC).", "r²SCAN relaxation in VASP, 126 runs (163 atoms): 988 to 4,144 s each on 16 vCPUs (AMD EPYC, Intel Xeon).", "HSE06 single point in VASP, 4 runs (163 atoms): 1,244 to 1,640 s each on 16 vCPUs (AMD EPYC, Intel Xeon)."]}